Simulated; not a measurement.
{"formula": "LaVO4", "space_group": "P2_1/c", "property": "point defect", "of": {"defect": "Mg on La's site"}, "method": {"name": "r²SCAN supercell at one k-point, searched from several starting structures in PBEsol, corrected for its size, and set against HSE06's band edges", "program": "VASP 6.6.1, with our DFT code for the band edges and the permittivity, and pydefect 0.10.1 for the correction", "known_error": "Twenty-four acceptors' levels were 0.26 eV from measured ones on average, and mostly too deep; formation energies were 0.5 eV off for Schottky and Frenkel pairs, nearly all in halides, and a like calculation of neutral oxygen vacancies was 0.8 eV off."}, "notes": ["Charges from +3 to −1 were calculated, in a supercell of 72 atoms whose images lie 9.9 Å apart. There, at one mean-value k-point, away from Γ, VASP relaxed 18 defect structures with PBEsol, and then, with r²SCAN, the best at each charge that the defect held. A relaxation stops, often at its first step in the second functional, once it is predicted to gain under 4 meV more in the first or 8 meV in the second, and that gain is counted. One that runs out of steps may have up to 50 meV left. The size correction (after Kumagai and Oba) uses a static permittivity of 13.4 to 18.7 by axis.", "The remaining notes are on the crystal's structure and ground state.", "A real form can lie above another if it is made at high pressure or temperature. DFT can also misrank two forms, as r²SCAN puts rutile above anatase, and hcp Co above bcc.", "In our tests on thirteen oxides of pentavalent V, the gap in r²SCAN was from 13% narrower than the measured one to 30% wider, and more often wider."], "caution": "The crystal's structure or ground state is in some doubt; see the notes after the results.", "values": {"host_band_gap_eV": 5.15, "stable_charges": [3, 2, 1, -1], "transition_levels": [{"charges": "+3/+2", "above_valence_band_eV": 0.42, "below_conduction_band_eV": 4.73}, {"charges": "+2/+1", "above_valence_band_eV": 1.08, "below_conduction_band_eV": 4.07}, {"charges": "+1/-1", "above_valence_band_eV": 1.46, "below_conduction_band_eV": 3.69}], "formation_energy_with_fermi_level_at_valence_band_top_eV": {"+3": -0.19, "+2": 0.23, "+1": 1.31, "0": 3.16, "-1": 4.24}, "formation_energy_with_fermi_level_in_mid_gap_eV": 1.67, "growth_for_these_energies": {"favours_the_defect": "most", "chemical_potentials_from_elements_at_0_K_eV": {"Mg": -5.6, "La": -9.41}, "in_equilibrium_with": ["O₂ gas at 1000 K and 1 bar", "solid Mg₂V₂O₇ from the Materials Project"]}, "unpaired_electrons": {"+3": 0, "+2": 1, "+1": 0, "-1": 0}}, "structure": {"cell": {"a": 6.724, "b": 7.29, "c": 8.4, "beta": 125.73}, "sites": [["La", "4e", 0.1756, 0.1564, 0.2781], ["V", "4e", 0.3138, 0.6649, 0.1988], ["O", "4e", 0.1116, 0.6562, 0.6141], ["O", "4e", 0.1814, 0.0016, 0.7541], ["O", "4e", 0.3424, 0.6054, 0.0181], ["O", "4e", 0.391, 0.2202, 0.1183]], "relaxed_in": "r²SCAN", "starting_structure": "a measured one from the Crystallography Open Database"}, "ground_state": {"method": "r²SCAN", "program": "our DFT code", "energy_above_hull_meV_per_atom": 10, "magnetic_order": "none"}, "notes_on_the_results": {"notes": ["Aligned by the mean electrostatic potential, HSE06's valence-band top lies 0.67 eV below r²SCAN's, and its conduction-band bottom 0.58 eV above r²SCAN's, whose gap is 3.90 eV with the supercell's settings. Unless it is said below, a deep level stays put while those edges move, so its depth changes by that edge's shift.", "The level (+1/−1) takes more than one electron at once (negative U), and there the charge 0 lies 0.39 eV higher.", "At a charge of −1, it has 5 O at 1.99 to 2.21 Å, where La had 9 O at 2.50 to 2.91 Å (of which 4 O are now 2.99 to 3.43 Å away), and lies 0.7 Å off the site. At a charge of +1, it has 6 O at 2.01 to 2.54 Å, where La had 9 O at 2.50 to 2.91 Å (of which 3 O are now 3.04 to 3.48 Å away), and lies 0.6 Å off the site, and 2 O atoms have moved 1.5 to 1.7 Å off their sites, and two O have formed a bond of 1.46 Å. At a charge of +2, with one unpaired electron and 53% of the atoms' spin on one O, it has 6 O at 1.97 to 2.55 Å, where La had 9 O at 2.50 to 2.91 Å (of which 3 O are now 3.06 to 3.45 Å away), and lies 0.7 Å off the site, and 2 O atoms have moved 1.9 to 2.0 Å off their sites, and two O have formed a bond of 1.37 Å. At a charge of +3, it has 6 O at 1.95 to 2.40 Å, where La had 9 O at 2.50 to 2.91 Å (of which 3 O are now 3.09 to 3.58 Å away), and lies 0.9 Å off the site, and 2 O atoms have moved 2.1 to 2.3 Å off their sites, and two O have formed a bond of 1.41 Å.", "The following capture's numbers are only for information, and aren't settled, since its level may in truth be shallow. At a charge of 0 the defect can capture an electron from the conduction-band bottom, which frees 4.07 eV. The atoms then move, by 8.6 amu^½ Å in mass-weighted distance, and give 1.44 eV to phonons, so the emission peaks at 2.64 eV. Of that relaxation, 0.35 eV is the correction for the cell's size, mostly for the ions' polarisation beyond it. The motion and its forces are only those within the cell. By the forces that set off that motion, the phonons' mean energy is 61 meV, and so the Huang–Rhys factor is 24. That makes the band 0.70 eV wide at half its height in the cold, and 0.77 eV at 300 K. The two states' parabolas cross 1.2 eV up, which is the classical barrier to capture without light. Any error in HSE06's gap passes into these energies. This capture is at the level (0/−1), 1.08 eV above the valence-band top and 4.07 eV below the conduction-band bottom. That isn't among the levels above, since the state at a charge of 0 misses being stable by 0.39 eV where it comes nearest. In that state, with one unpaired electron and 56% of the atoms' spin on one O, it has 6 O at 2.06 to 2.34 Å, where La had 9 O at 2.50 to 2.91 Å (of which 3 O are now 3.00 to 3.50 Å away), and lies 0.5 Å off the site, and 3 O atoms have moved 0.6 to 0.8 Å off their sites.", "O₂ is taken as no richer than at 1000 K and 1 bar, and all else is at 0 K. With the Fermi level less than 0.06 eV above the valence-band top, or less than 0.91 eV below the conduction-band bottom, its energy is below zero, so it would form until it had pushed the Fermi level back.", "The level (+3/+2) lies inside r²SCAN's own valence band, and would leave the gap if it moved with that edge to HSE06's. By this method, the last hole at a charge of +3 is bound hardly more deeply, if at all, than one that traps itself in the perfect crystal, which gains 0.49 eV with its self-interaction avoided. So it may belong or pass to the host, and that charge may not be stable. This Mg has no valence electron left to give once the defect's charge is −1, so at +1 and +3 the further holes are on the host's atoms. Only the nearest neighbours are listed, so longer bonds may be left out. In such a compound of V, HSE06's gap may be too wide as well as too narrow, and the levels' depths err with it. The edges' error also passes into the formation energies of charged states, and of those with a shallow or localised carrier.", "The remaining notes are on the crystal's structure and ground state.", "The crystal lies 10 meV per atom above another structure of this formula, one from the Materials Project in space group I4_1/amd."]}, "run_times": {"this_property": ["Our DFT code, r²SCAN single point (24 atoms, 36 k-points): 26 s on 4 vCPUs (Intel Xeon).", "Our DFT code, HSE06 single point with band energies (24 atoms, 20 k-points, bands at 3 k-points): 2.5 min on 16 vCPUs (AMD EPYC).", "Our DFT code, r²SCAN single point with band energies (24 atoms, 60 k-points, bands at 4 k-points): 11 s on 16 vCPUs (AMD EPYC).", "Our DFT code, r²SCAN DFPT Γ-point phonons, permittivity and Born charges with their ground state (24 atoms, 36 k-points, further k-points of its own for the field's response): 1.7 min on 16 vCPUs (AMD EPYC).", "pydefect, finite-size charge corrections, 22 runs: 2 to 4 s each on 4 vCPUs, summing to 56 s.", "Its runs, timed or not, include those on the perfect crystal, and any on an element, but not those behind its hull of competing phases."]}}